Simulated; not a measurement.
{"formula": "Y2SiO5", "space_group": "P2_1/c", "property": "point defect", "of": {"defect": "interstitial Si"}, "method": {"name": "HSE06 supercell at one k-point, with the atoms held where r²SCAN left them after a search in PBEsol, and corrected for its size", "program": "VASP 6.6.1, with our DFT code for the band gap and the permittivities, and pydefect 0.10.1 for the correction", "known_error": "This sort of defect wasn't checked systematically, but donors' levels deeper than 0.1 eV were 0.3 eV from measured ones on average, and anion vacancies' 0.5 eV."}, "notes": ["Charges from +4 to −4 were calculated, in a supercell of 64 atoms whose images lie 9.6 Å apart. There, at one mean-value k-point, away from Γ, VASP relaxed 30 defect structures with PBEsol, and then, with r²SCAN, the best at each charge that the defect held. A relaxation stops, often at its first step in the second functional, once it is predicted to gain under 4 meV more in the first or 8 meV in the second, and that gain is counted. One that runs out of steps may have up to 50 meV left. The size correction (after Kumagai and Oba) uses a static permittivity of 12.0 to 13.8 by axis.", "The remaining notes are on the crystal's structure and ground state.", "The gap in r²SCAN is typically 20 to 30% too narrow, by our tests."], "caution": "Some of these results are doubtful; see the notes after them.", "structure": {"cell": {"a": 9.051, "b": 6.872, "c": 6.689, "beta": 106.13}, "sites": [["Y", "4e", 0.0268, 0.1253, 0.2325], ["Y", "4e", 0.3763, 0.1394, 0.0621], ["Si", "4e", 0.2995, 0.5884, 0.0277], ["O", "4e", 0.1153, 0.6352, 0.9922], ["O", "4e", 0.1139, 0.119, 0.94], ["O", "4e", 0.292, 0.0713, 0.3404], ["O", "4e", 0.3747, 0.0487, 0.728], ["O", "4e", 0.3961, 0.7188, 0.5216]], "relaxed_in": "r²SCAN", "starting_structure": "a calculated one from the Open Quantum Materials Database"}, "values": {"host_band_gap_eV": 6.52, "stable_charges": [4, 2, -2, -3, -4], "transition_levels": [{"charges": "+4/+2", "above_valence_band_eV": 3.31, "below_conduction_band_eV": 3.21}, {"charges": "+2/-2", "above_valence_band_eV": 4.9, "below_conduction_band_eV": 1.61}, {"charges": "-2/-3", "above_valence_band_eV": 5.91, "below_conduction_band_eV": 0.61}, {"charges": "-3/-4", "above_valence_band_eV": 5.93, "below_conduction_band_eV": 0.58}]}, "ground_state": {"method": "r²SCAN", "program": "our DFT code", "energy_above_hull_meV_per_atom": 12, "magnetic_order": "none"}, "notes_on_the_results": {"notes": ["VASP then ran HSE06 on nine of the defect's structures and on the perfect cell, with the atoms held. Those are the states that were stable in r²SCAN or might become so, and the hybrid hasn't tested any other charge. The valence-band top is the perfect cell's highest level, moved by r²SCAN's step from its k-point to the true top, and the gap of 6.5 eV is HSE06's by our DFT code.", "As the Fermi level rises through the gap, the defect's charge goes from +4 to +2, then −2, then −3, then −4. (+4/+2) lies 3.31 eV above the valence-band top and 3.21 eV below the conduction-band bottom. It takes more than one electron at once (negative U), and there the charge +3 lies 0.82 eV higher. (+2/−2) lies 4.90 eV above the valence-band top and 1.61 eV below the conduction-band bottom. It takes more than one electron at once (negative U), and there the charge +1 lies 0.52 eV higher, 0 lies 0.32 eV higher and −1 lies 0.10 eV higher. (−2/−3) lies 5.91 eV above the valence-band top and 0.61 eV below the conduction-band bottom. (−3/−4) lies 5.93 eV above the valence-band top and 0.58 eV below the conduction-band bottom.", "Counting from the valence-band top, the study from r²SCAN's energies, in the same gap, has (+4/+2) at 3.31 eV; (+2/−2) at 4.90 eV; (−2/−3) at 5.88 eV; (−3/−4) at 6.02 eV.", "At a charge of +2, it has 3 O at 1.68 to 1.74 Å, and 2 O atoms have moved 0.6 to 0.8 Å off their sites. At a charge of +4, it has 4 O at 1.60 to 1.65 Å, and one Y atom has moved 1.1 Å away from it. At a charge of −2, it has 1 O at 1.76 Å and 1 Si at 2.13 Å, and one O atom has moved 1.9 Å away from it. At a charge of −3, with one unpaired electron and 61% of the atoms' spin on two Y, it has 1 O at 1.81 Å and 1 Si at 2.15 Å, and one O atom has moved 2.1 Å away from it. At a charge of −4, it has 1 Si at 2.17 Å and 5 Y at 2.66 to 3.10 Å, and 2 O atoms have moved 1.7 to 1.8 Å away from it.", "At a charge of +4 at least one starting structure didn't settle, or rearranged the whole cell, and is left out.", "Each charge's spin was chosen in PBEsol, at a k-point that splits degenerate levels, so a higher one may be the true one. Only its likeliest places were calculated, so a lower one may have been missed. At a charge of −3 it has pushed one O so far that it may have taken that atom's site, and left that atom as the interstitial. The two may then cost less apart. Only the nearest neighbours are listed, so longer bonds may be left out.", "The charge −3 is stable by only 0.01 eV, which is within this method's error, so it may not be stable at all. In the study in r²SCAN, the last electron at a charge of −3 and −4 is bound hardly more deeply, if at all, than one that traps itself in the perfect crystal, which gains 0.55 eV with its self-interaction avoided. So it may belong or pass to the host, and those charges may not be stable. HSE06 often makes so wide a gap too narrow, by a few tenths of an eV or, in the widest, by over 2 eV, so levels may lie further from one edge or both than is given, and one just inside the true gap may be missed.", "The remaining notes are on the crystal's structure and ground state.", "The crystal lies 12 meV per atom above another structure of this formula, a measured one (COD 1542007) in space group C2/c."]}, "run_times": {"this_property": ["Our DFT code, r²SCAN single point (32 atoms, 24 k-points): 12 s on 4 vCPUs (AMD EPYC).", "Our DFT code, HSE06 single point with band energies (32 atoms, 18 k-points, bands at 2 k-points): 91 s on 16 vCPUs (AMD EPYC).", "Our DFT code, r²SCAN single point with band energies (32 atoms, 54 k-points, bands at 4 k-points): 13 s on 16 vCPUs (AMD EPYC).", "Our DFT code, r²SCAN DFPT Γ-point phonons, permittivity and Born charges with their ground state (32 atoms, 24 k-points, further k-points of its own for the field's response): 72 s on 16 vCPUs (AMD EPYC).", "pydefect, finite-size charge corrections, 42 runs: 2 to 3 s each on 4 vCPUs (AMD EPYC), summing to 1.7 min.", "Its runs, timed or not, include those on the perfect crystal, and the semilocal search for the defect's structures."]}}